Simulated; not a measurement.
{"material": "amorphous Ti₀.₈Mg₀.₂O₁.₅₄N₀.₁₇ on 4H-SiC", "family": "amorphous insulators on GaN and silicon carbide", "design": {"channel": "4H-SiC", "host": "Ti", "guest": "Mg", "share": 0.2, "nitrogen": 0.1}, "what": "one periodic stack of amorphous Ti₀.₈Mg₀.₂O₁.₅₄N₀.₁₇ and 4H-SiC(0001), with two interfaces", "formula": "Mg8Ti32C120H24N8O72Si120", "method": "Quenched from the melt with the learned potential PET-MAD, and partly relaxed in r²SCAN with the channel's inner planes held. The barriers use this stack's line-up, HSE06 edges for the channel, and dielectric-dependent PBE0 edges for the vibrating glass. The channel is two mirrored halves, whose backs are capped with hydrogen and face each other across a gap.", "check_against_measurements": {"summary": "Barriers for holes were compared with 18 photoemission values from three groups, mostly of simple oxides on GaN. A change of insulator within one group's values was 0.63 eV off, against 1.03 eV for predicting no change, but among the metal oxides alone it was hardly better than predicting no change. Barriers for electrons failed the same check (1.6 eV off, no better than no change), and oxynitrides, the interface's own dipole and the other properties are unchecked.", "properties": {"barrier for holes": {"bar": "missed, with an error in a change of 0.63 eV, where 0.5 was allowed and predicting no change gives 1.03", "least_change_taken_as_resolved": "0.65 eV"}}, "failed": {"barrier for electrons": "an error in a change of 1.63 eV, against a bar of 0.50 and 1.60 for predicting no change"}}, "known_limit": "Against 12 measured cases on GaN and SiC, ten of this method's conduction edges were within about 0.8 eV, as often high as low. MgO's was about 3 eV too low, and that of an oxide of Al and Ti 1.5 eV too high. So a change in the barrier for electrons between insulators was no better than predicting none.", "caveats": ["By our own rule, a cell is partly crystallised if its cations' strongest Bragg peak is over half a perfect crystal's. Glassy ones have 0.15 to 0.4 of it, and some lie between.", "The hybrid's gaps of these glasses can miss those of real films by about 2 eV either way. Silica's is 9.9 eV against a measured 8.9 (Afanas'ev and Stesmans, 2000), and MgO's barriers on GaN are 2.3 eV for holes and 0.1 for electrons, against a measured 1.2 and 2.8 (Supardan and colleagues, 2019)."], "quench_ps": 14.4, "partly_crystallised": false, "strongest_bragg_peak_of_the_cations": 0.425, "barriers_ev": {"electrons": -0.525, "holes": 1.496}, "r2scan_gap_at_one_k_point_ev": 1.641, "largest_force_left_ev_angstrom": 0.1, "structure_from_learned_potential": {"lattice_angstrom": [[9.228, 5.328, 0.0], [-9.228, 5.328, 0.0], [0.0, 0.0, 44.762]], "sites_fractional": [["Si", 0.0002, 0.4963, 0.6118], ["Si", 0.1688, 0.8356, 0.6117], ["Si", 0.9988, 0.9991, 0.613], ["Si", 0.1701, 0.3342, 0.6118], ["Si", 0.3377, 0.666, 0.6115], ["Si", 0.3382, 0.1641, 0.6129], ["Si", 0.5038, 0.5005, 0.6124], ["Si", 0.67, 0.8352, 0.6118], ["Si", 0.4986, 0.9953, 0.6113], ["Si", 0.6715, 0.3377, 0.6145], ["Si", 0.8382, 0.6667, 0.6127], ["Si", 0.8372, 0.1665, 0.6116], ["C", 0.1683, 0.6663, 0.5991], ["C", 0.3349, 0.9992, 0.5971], ["C", 0.1696, 0.1656, 0.5996], ["C", 0.3367, 0.4991, 0.5978], ["C", 0.5025, 0.8323, 0.597], ["C", 0.5032, 0.3332, 0.599], ["C", 0.6707, 0.6669, 0.5988], ["C", 0.8354, 0.0006, 0.5974], ["C", 0.6681, 0.1676, 0.5999], ["C", 0.8356, 0.5002, 0.5982], ["C", 0.0013, 0.8338, 0.5983], ["C", 0.0032, 0.3326, 0.5974], ["Si", 0.1668, 0.6667, 0.5563], ["Si", 0.3334, 0.9999, 0.5556], ["Si", 0.1671, 0.1663, 0.5566], ["Si", 0.334, 0.4998, 0.5559], ["Si", 0.5004, 0.8332, 0.5556], ["Si", 0.5007, 0.3332, 0.5565], ["Si", 0.6674, 0.6666, 0.5563], ["Si", 0.8337, 0.0001, 0.5558], ["Si", 0.6668, 0.1672, 0.5567], ["Si", 0.8332, 0.4999, 0.5562], ["Si", 0.9999, 0.8333, 0.5561], ["Si", 0.0005, 0.3331, 0.5557], ["C", 0.1667, 0.5, 0.542], ["C", 0.3333, 0.8333, 0.542], ["C", 0.1667, 1.0, 0.542], ["C", 0.3333, 0.3333, 0.542], ["C", 0.5, 0.6667, 0.542], ["C", 0.5, 0.1667, 0.542], ["C", 0.6667, 0.5, 0.542], ["C", 0.8333, 0.8333, 0.542], ["C", 0.6667, 1.0, 0.542], ["C", 0.8333, 0.3333, 0.542], ["C", 0.0, 0.6667, 0.542], ["C", 0.0, 0.1667, 0.542], ["Si", 0.1667, 0.5, 0.4997], ["Si", 0.3333, 0.8333, 0.4997], ["Si", 0.1667, 1.0, 0.4997], ["Si", 0.3333, 0.3333, 0.4997], ["Si", 0.5, 0.6667, 0.4997], ["Si", 0.5, 0.1667, 0.4997], ["Si", 0.6667, 0.5, 0.4997], ["Si", 0.8333, 0.8333, 0.4997], ["Si", 0.6667, 1.0, 0.4997], ["Si", 0.8333, 0.3333, 0.4997], ["Si", 0.0, 0.6667, 0.4997], ["Si", 0.0, 0.1667, 0.4997], ["C", 0.1667, 0.6667, 0.4856], ["C", 0.3333, 0.0, 0.4856], ["C", 0.1667, 0.1667, 0.4856], ["C", 0.3333, 0.5, 0.4856], ["C", 0.5, 0.8333, 0.4856], ["C", 0.5, 0.3333, 0.4856], ["C", 0.6667, 0.6667, 0.4856], ["C", 0.8333, 0.0, 0.4856], ["C", 0.6667, 0.1667, 0.4856], ["C", 0.8333, 0.5, 0.4856], ["C", 0.0, 0.8333, 0.4856], ["C", 0.0, 0.3333, 0.4856], ["Si", 0.1667, 0.6667, 0.4435], ["Si", 0.3333, 0.0, 0.4435], ["Si", 0.1667, 0.1667, 0.4435], ["Si", 0.3333, 0.5, 0.4435], ["Si", 0.5, 0.8333, 0.4435], ["Si", 0.5, 0.3333, 0.4435], ["Si", 0.6667, 0.6667, 0.4435], ["Si", 0.8333, 0.0, 0.4435], ["Si", 0.6667, 0.1667, 0.4435], ["Si", 0.8333, 0.5, 0.4435], ["Si", 0.0, 0.8333, 0.4435], ["Si", 0.0, 0.3333, 0.4435], ["C", 1.0, 0.5, 0.4295], ["C", 0.1667, 0.8333, 0.4295], ["C", 0.0, 0.0, 0.4295], ["C", 0.1667, 0.3333, 0.4295], ["C", 0.3333, 0.6667, 0.4295], ["C", 0.3333, 0.1667, 0.4295], ["C", 0.5, 0.5, 0.4295], ["C", 0.6667, 0.8333, 0.4295], ["C", 0.5, 1.0, 0.4295], ["C", 0.6667, 0.3333, 0.4295], ["C", 0.8333, 0.6667, 0.4295], ["C", 0.8333, 0.1667, 0.4295], ["Si", 1.0, 0.5, 0.3872], ["Si", 0.1667, 0.8333, 0.3872], ["Si", 0.0, 0.0, 0.3872], ["Si", 0.1667, 0.3333, 0.3872], ["Si", 0.3333, 0.6667, 0.3872], ["Si", 0.3333, 0.1667, 0.3872], ["Si", 0.5, 0.5, 0.3872], ["Si", 0.6667, 0.8333, 0.3872], ["Si", 0.5, 1.0, 0.3872], ["Si", 0.6667, 0.3333, 0.3872], ["Si", 0.8333, 0.6667, 0.3872], ["Si", 0.8333, 0.1667, 0.3872], ["C", 0.1667, 0.6667, 0.3731], ["C", 0.3333, 0.0, 0.3731], ["C", 0.1667, 0.1667, 0.3731], ["C", 0.3333, 0.5, 0.3731], ["C", 0.5, 0.8333, 0.3731], ["C", 0.5, 0.3333, 0.3731], ["C", 0.6667, 0.6667, 0.3731], ["C", 0.8333, 0.0, 0.3731], ["C", 0.6667, 0.1667, 0.3731], ["C", 0.8333, 0.5, 0.3731], ["C", 0.0, 0.8333, 0.3731], ["C", 0.0, 0.3333, 0.3731], ["H", 0.1667, 0.6667, 0.3492], ["H", 0.3333, 0.0, 0.3492], ["H", 0.1667, 0.1667, 0.3492], ["H", 0.3333, 0.5, 0.3492], ["H", 0.5, 0.8333, 0.3492], ["H", 0.5, 0.3333, 0.3492], ["H", 0.6667, 0.6667, 0.3492], ["H", 0.8333, 0.0, 0.3492], ["H", 0.6667, 0.1667, 0.3492], ["H", 0.8333, 0.5, 0.3492], ["H", 0.0, 0.8333, 0.3492], ["H", 0.0, 0.3333, 0.3492], ["Si", 0.9976, 0.5011, 0.0001], ["Si", 0.1595, 0.8307, 0.9995], ["Si", 0.9982, 0.0036, 0.9998], ["Si", 0.162, 0.3345, 0.0005], ["Si", 0.3309, 0.6701, 0.0009], ["Si", 0.3266, 0.1686, 0.9995], ["Si", 0.4935, 0.503, 0.9992], ["Si", 0.6626, 0.8358, 0.9997], ["Si", 0.4988, 0.0044, 0.0], ["Si", 0.664, 0.334, 0.0], ["Si", 0.8269, 0.6675, 0.9986], ["Si", 0.8319, 0.1706, 0.0007], ["C", 0.1635, 0.6672, 0.0144], ["C", 0.3289, 0.0009, 0.0127], ["C", 0.1628, 0.1688, 0.0146], ["C", 0.3289, 0.5016, 0.014], ["C", 0.4969, 0.8367, 0.0144], ["C", 0.4966, 0.3353, 0.0131], ["C", 0.6619, 0.6676, 0.0138], ["C", 0.831, 0.0023, 0.0137], ["C", 0.6644, 0.169, 0.0144], ["C", 0.8306, 0.5021, 0.0132], ["C", 0.9948, 0.834, 0.0134], ["C", 0.9979, 0.3357, 0.0147], ["Si", 0.1661, 0.6667, 0.0563], ["Si", 0.3325, 0.0, 0.0557], ["Si", 0.1659, 0.1669, 0.0564], ["Si", 0.3328, 0.5003, 0.0563], ["Si", 0.4996, 0.834, 0.0563], ["Si", 0.4995, 0.3338, 0.0558], ["Si", 0.6659, 0.6667, 0.0559], ["Si", 0.8331, 0.0003, 0.056], ["Si", 0.6663, 0.167, 0.0564], ["Si", 0.8329, 0.5006, 0.0559], ["Si", 0.9988, 0.8333, 0.0558], ["Si", 0.9999, 0.3338, 0.0565], ["C", 0.1667, 0.5, 0.0702], ["C", 0.3333, 0.8333, 0.0702], ["C", 0.1667, 1.0, 0.0702], ["C", 0.3333, 0.3333, 0.0702], ["C", 0.5, 0.6667, 0.0702], ["C", 0.5, 0.1667, 0.0702], ["C", 0.6667, 0.5, 0.0702], ["C", 0.8333, 0.8333, 0.0702], ["C", 0.6667, 1.0, 0.0702], ["C", 0.8333, 0.3333, 0.0702], ["C", 0.0, 0.6667, 0.0702], ["C", 0.0, 0.1667, 0.0702], ["Si", 0.1667, 0.5, 0.1125], ["Si", 0.3333, 0.8333, 0.1125], ["Si", 0.1667, 1.0, 0.1125], ["Si", 0.3333, 0.3333, 0.1125], ["Si", 0.5, 0.6667, 0.1125], ["Si", 0.5, 0.1667, 0.1125], ["Si", 0.6667, 0.5, 0.1125], ["Si", 0.8333, 0.8333, 0.1125], ["Si", 0.6667, 1.0, 0.1125], ["Si", 0.8333, 0.3333, 0.1125], ["Si", 0.0, 0.6667, 0.1125], ["Si", 0.0, 0.1667, 0.1125], ["C", 0.1667, 0.6667, 0.1266], ["C", 0.3333, 0.0, 0.1266], ["C", 0.1667, 0.1667, 0.1266], ["C", 0.3333, 0.5, 0.1266], ["C", 0.5, 0.8333, 0.1266], ["C", 0.5, 0.3333, 0.1266], ["C", 0.6667, 0.6667, 0.1266], ["C", 0.8333, 0.0, 0.1266], ["C", 0.6667, 0.1667, 0.1266], ["C", 0.8333, 0.5, 0.1266], ["C", 0.0, 0.8333, 0.1266], ["C", 0.0, 0.3333, 0.1266], ["Si", 0.1667, 0.6667, 0.1688], ["Si", 0.3333, 0.0, 0.1688], ["Si", 0.1667, 0.1667, 0.1688], ["Si", 0.3333, 0.5, 0.1688], ["Si", 0.5, 0.8333, 0.1688], ["Si", 0.5, 0.3333, 0.1688], ["Si", 0.6667, 0.6667, 0.1688], ["Si", 0.8333, 0.0, 0.1688], ["Si", 0.6667, 0.1667, 0.1688], ["Si", 0.8333, 0.5, 0.1688], ["Si", 0.0, 0.8333, 0.1688], ["Si", 0.0, 0.3333, 0.1688], ["C", 1.0, 0.5, 0.1827], ["C", 0.1667, 0.8333, 0.1827], ["C", 0.0, 0.0, 0.1827], ["C", 0.1667, 0.3333, 0.1827], ["C", 0.3333, 0.6667, 0.1827], ["C", 0.3333, 0.1667, 0.1827], ["C", 0.5, 0.5, 0.1827], ["C", 0.6667, 0.8333, 0.1827], ["C", 0.5, 1.0, 0.1827], ["C", 0.6667, 0.3333, 0.1827], ["C", 0.8333, 0.6667, 0.1827], ["C", 0.8333, 0.1667, 0.1827], ["Si", 1.0, 0.5, 0.225], ["Si", 0.1667, 0.8333, 0.225], ["Si", 0.0, 0.0, 0.225], ["Si", 0.1667, 0.3333, 0.225], ["Si", 0.3333, 0.6667, 0.225], ["Si", 0.3333, 0.1667, 0.225], ["Si", 0.5, 0.5, 0.225], ["Si", 0.6667, 0.8333, 0.225], ["Si", 0.5, 1.0, 0.225], ["Si", 0.6667, 0.3333, 0.225], ["Si", 0.8333, 0.6667, 0.225], ["Si", 0.8333, 0.1667, 0.225], ["C", 0.1667, 0.6667, 0.2391], ["C", 0.3333, 0.0, 0.2391], ["C", 0.1667, 0.1667, 0.2391], ["C", 0.3333, 0.5, 0.2391], ["C", 0.5, 0.8333, 0.2391], ["C", 0.5, 0.3333, 0.2391], ["C", 0.6667, 0.6667, 0.2391], ["C", 0.8333, 0.0, 0.2391], ["C", 0.6667, 0.1667, 0.2391], ["C", 0.8333, 0.5, 0.2391], ["C", 0.0, 0.8333, 0.2391], ["C", 0.0, 0.3333, 0.2391], ["H", 0.1667, 0.6667, 0.263], ["H", 0.3333, 0.0, 0.263], ["H", 0.1667, 0.1667, 0.263], ["H", 0.3333, 0.5, 0.263], ["H", 0.5, 0.8333, 0.263], ["H", 0.5, 0.3333, 0.263], ["H", 0.6667, 0.6667, 0.263], ["H", 0.8333, 0.0, 0.263], ["H", 0.6667, 0.1667, 0.263], ["H", 0.8333, 0.5, 0.263], ["H", 0.0, 0.8333, 0.263], ["H", 0.0, 0.3333, 0.263], ["Ti", 0.8662, 0.3425, 0.7407], ["Ti", 0.348, 0.4831, 0.6776], ["Ti", 0.705, 0.0653, 0.7755], ["O", 0.3039, 0.1691, 0.9635], ["O", 0.0025, 0.0094, 0.9629], ["Ti", 0.1806, 0.6298, 0.7169], ["Ti", 0.9033, 0.2487, 0.8286], ["O", 0.7756, 0.8747, 0.9019], ["Ti", 0.5068, 0.8166, 0.6722], ["O", 0.9891, 0.1714, 0.9164], ["O", 0.4934, 0.6612, 0.6944], ["O", 0.4492, 0.5113, 0.8593], ["O", 0.2794, 0.9506, 0.8021], ["O", 0.7881, 0.4533, 0.7585], ["Ti", 0.6656, 0.9033, 0.8272], ["O", 0.0033, 0.4991, 0.9632], ["O", 0.6551, 0.1666, 0.746], ["N", 0.6716, 0.8431, 0.6499], ["O", 0.8705, 0.3573, 0.6996], ["O", 0.176, 0.4854, 0.6946], ["O", 0.512, 0.014, 0.9632], ["Ti", 0.8629, 0.7257, 0.8295], ["O", 0.6229, 0.0087, 0.9133], ["O", 0.7946, 0.0741, 0.8566], ["O", 0.3545, 0.8386, 0.6965], ["O", 0.8439, 0.8494, 0.6964], ["O", 0.3492, 0.9452, 0.8645], ["O", 0.3138, 0.842, 0.9172], ["O", 0.8197, 0.2856, 0.9134], ["O", 0.3779, 0.3667, 0.6977], ["O", 0.1696, 0.0287, 0.9121], ["Ti", 0.1842, 0.9869, 0.7424], ["Ti", 0.8641, 0.5157, 0.6777], ["O", 0.9832, 0.9889, 0.6493], ["Ti", 0.5224, 0.0101, 0.7229], ["N", 0.842, 0.0348, 0.8016], ["Ti", 0.1671, 0.1602, 0.9364], ["Ti", 0.0171, 0.1433, 0.7815], ["O", 0.7858, 0.288, 0.8046], ["Ti", 0.4357, 0.3578, 0.8846], ["O", 0.7466, 0.5447, 0.7036], ["Ti", 0.3405, 0.0472, 0.8968], ["O", 0.682, 0.3605, 0.6511], ["O", 0.1726, 0.3466, 0.6488], ["Mg", 0.6785, 0.6656, 0.6785], ["N", 0.5114, 0.2152, 0.9101], ["Mg", 0.5054, 0.3085, 0.677], ["O", 0.7277, 0.7606, 0.8472], ["O", 0.5497, 0.3599, 0.8016], ["O", 0.8441, 0.5441, 0.8385], ["Mg", 0.2222, 0.0357, 0.8336], ["O", 0.3371, 0.6769, 0.9637], ["O", 0.3343, 0.1802, 0.8658], ["Mg", 0.3735, 0.6154, 0.8329], ["Mg", 0.6452, 0.4907, 0.9421], ["Mg", 0.0107, 0.561, 0.8675], ["N", 0.0574, 0.5054, 0.748], ["Ti", 0.1936, 0.5113, 0.7758], ["O", 0.4742, 0.9685, 0.6475], ["Ti", 0.9773, 0.3279, 0.9362], ["O", 0.6605, 0.3313, 0.963], ["O", 0.0147, 0.651, 0.9064], ["N", 0.6568, 0.8392, 0.9618], ["O", 0.0361, 0.6538, 0.6947], ["O", 0.0312, 0.8663, 0.8374], ["Mg", 0.837, 0.8421, 0.9422], ["Ti", 0.5125, 0.8408, 0.941], ["Ti", 0.3633, 0.7896, 0.8799], ["O", 0.2029, 0.1829, 0.8045], ["O", 0.6478, 0.9762, 0.6968], ["Ti", 0.5957, 0.677, 0.8817], ["O", 0.5506, 0.7252, 0.8008], ["Ti", 0.7425, 0.442, 0.8014], ["O", 0.1519, 0.4992, 0.9209], ["O", 0.1566, 0.3324, 0.9633], ["O", 0.3308, 0.6528, 0.7447], ["Ti", 0.3306, 0.9835, 0.6742], ["O", 0.9744, 0.1681, 0.6961], ["N", 0.3087, 0.3435, 0.9136], ["O", 0.6641, 0.6753, 0.7457], ["O", 0.6214, 0.5375, 0.9007], ["O", 0.4812, 0.5025, 0.9625], ["N", 0.5674, 0.9836, 0.807], ["O", 0.5796, 0.8948, 0.7536], ["O", 0.8099, 0.6631, 0.962], ["Ti", 0.806, 0.0552, 0.8972], ["O", 0.345, 0.9308, 0.7485], ["Ti", 0.8309, 0.9885, 0.678], ["O", 0.1718, 0.8543, 0.6482], ["Ti", 0.132, 0.6753, 0.9348], ["O", 0.4827, 0.1248, 0.6978], ["O", 0.0066, 0.7821, 0.7453], ["Ti", 0.633, 0.1825, 0.9331], ["O", 0.2662, 0.6678, 0.8006], ["O", 0.0528, 0.0418, 0.7543], ["O", 0.5059, 0.4989, 0.6493], ["O", 0.3547, 0.466, 0.775], ["O", 0.3358, 0.1798, 0.7527], ["Mg", 0.0118, 0.8446, 0.6759], ["Ti", 0.3675, 0.2971, 0.7833], ["O", 0.0733, 0.3392, 0.8003], ["Ti", 0.0032, 0.3141, 0.6742], ["O", 0.8387, 0.1939, 0.9645], ["Ti", 0.3298, 0.5106, 0.9336], ["O", 0.9684, 0.3691, 0.8565], ["O", 0.5189, 0.7989, 0.8574], ["O", 0.8067, 0.6468, 0.7906], ["O", 0.3554, 0.1529, 0.6492], ["O", 0.8483, 0.6646, 0.6501], ["O", 0.2267, 0.6399, 0.8614], ["O", 0.1861, 0.9764, 0.7019], ["N", 0.4566, 0.6836, 0.9107], ["O", 0.1391, 0.8046, 0.9637], ["Ti", 0.3724, 0.876, 0.7877], ["O", 0.3537, 0.6639, 0.6477], ["Ti", 0.823, 0.6455, 0.7465], ["Ti", 0.518, 0.6881, 0.7613], ["O", 0.9049, 0.2009, 0.7552], ["O", 0.983, 0.4735, 0.648], ["O", 0.8567, 0.1697, 0.6481]]}, "structure_after_r2scan": {"lattice_angstrom": [[9.228, 5.328, 0.0], [-9.228, 5.328, 0.0], [0.0, 0.0, 44.762]], "sites_fractional": [["Si", 0.0002, 0.4949, 0.6117], ["Si", 0.1688, 0.8343, 0.6116], ["Si", 0.9989, 0.9979, 0.6129], ["Si", 0.1701, 0.333, 0.6117], ["Si", 0.3375, 0.6646, 0.6115], ["Si", 0.3383, 0.1626, 0.6128], ["Si", 0.5034, 0.4989, 0.6123], ["Si", 0.6701, 0.8341, 0.6117], ["Si", 0.4987, 0.994, 0.6112], ["Si", 0.6715, 0.3365, 0.6144], ["Si", 0.8383, 0.6652, 0.6127], ["Si", 0.8374, 0.1652, 0.6115], ["C", 0.1683, 0.665, 0.5993], ["C", 0.3351, 0.9981, 0.5972], ["C", 0.1698, 0.1645, 0.5997], ["C", 0.3365, 0.498, 0.5979], ["C", 0.5024, 0.8312, 0.5971], ["C", 0.5031, 0.332, 0.5991], ["C", 0.6706, 0.6656, 0.5989], ["C", 0.8357, 0.9996, 0.5974], ["C", 0.6681, 0.1664, 0.6001], ["C", 0.8358, 0.499, 0.5982], ["C", 0.0013, 0.8326, 0.5983], ["C", 0.0032, 0.3316, 0.5974], ["Si", 0.1668, 0.6664, 0.5563], ["Si", 0.3335, 0.9997, 0.5556], ["Si", 0.1672, 0.1661, 0.5566], ["Si", 0.334, 0.4995, 0.5559], ["Si", 0.5004, 0.8329, 0.5556], ["Si", 0.5006, 0.333, 0.5565], ["Si", 0.6674, 0.6664, 0.5563], ["Si", 0.8337, 0.9998, 0.5558], ["Si", 0.6667, 0.1669, 0.5567], ["Si", 0.8333, 0.4997, 0.5562], ["Si", 0.9998, 0.8331, 0.5561], ["Si", 0.0006, 0.333, 0.5557], ["C", 0.1667, 0.5, 0.542], ["C", 0.3333, 0.8333, 0.542], ["C", 0.1667, 1.0, 0.542], ["C", 0.3333, 0.3333, 0.542], ["C", 0.5, 0.6667, 0.542], ["C", 0.5, 0.1667, 0.542], ["C", 0.6667, 0.5, 0.542], ["C", 0.8333, 0.8333, 0.542], ["C", 0.6667, 1.0, 0.542], ["C", 0.8333, 0.3333, 0.542], ["C", 0.0, 0.6667, 0.542], ["C", 0.0, 0.1667, 0.542], ["Si", 0.1667, 0.5, 0.4997], ["Si", 0.3333, 0.8333, 0.4997], ["Si", 0.1667, 1.0, 0.4997], ["Si", 0.3333, 0.3333, 0.4997], ["Si", 0.5, 0.6667, 0.4997], ["Si", 0.5, 0.1667, 0.4997], ["Si", 0.6667, 0.5, 0.4997], ["Si", 0.8333, 0.8333, 0.4997], ["Si", 0.6667, 1.0, 0.4997], ["Si", 0.8333, 0.3333, 0.4997], ["Si", 0.0, 0.6667, 0.4997], ["Si", 0.0, 0.1667, 0.4997], ["C", 0.1667, 0.6667, 0.4856], ["C", 0.3333, 0.0, 0.4856], ["C", 0.1667, 0.1667, 0.4856], ["C", 0.3333, 0.5, 0.4856], ["C", 0.5, 0.8333, 0.4856], ["C", 0.5, 0.3333, 0.4856], ["C", 0.6667, 0.6667, 0.4856], ["C", 0.8333, 0.0, 0.4856], ["C", 0.6667, 0.1667, 0.4856], ["C", 0.8333, 0.5, 0.4856], ["C", 0.0, 0.8333, 0.4856], ["C", 0.0, 0.3333, 0.4856], ["Si", 0.1667, 0.6667, 0.4435], ["Si", 0.3333, 0.0, 0.4435], ["Si", 0.1667, 0.1667, 0.4435], ["Si", 0.3333, 0.5, 0.4435], ["Si", 0.5, 0.8333, 0.4435], ["Si", 0.5, 0.3333, 0.4435], ["Si", 0.6667, 0.6667, 0.4435], ["Si", 0.8333, 0.0, 0.4435], ["Si", 0.6667, 0.1667, 0.4435], ["Si", 0.8333, 0.5, 0.4435], ["Si", 0.0, 0.8333, 0.4435], ["Si", 0.0, 0.3333, 0.4435], ["C", 1.0, 0.5, 0.4295], ["C", 0.1667, 0.8333, 0.4295], ["C", 0.0, 0.0, 0.4295], ["C", 0.1667, 0.3333, 0.4295], ["C", 0.3333, 0.6667, 0.4295], ["C", 0.3333, 0.1667, 0.4295], ["C", 0.5, 0.5, 0.4295], ["C", 0.6667, 0.8333, 0.4295], ["C", 0.5, 1.0, 0.4295], ["C", 0.6667, 0.3333, 0.4295], ["C", 0.8333, 0.6667, 0.4295], ["C", 0.8333, 0.1667, 0.4295], ["Si", 1.0, 0.5, 0.3872], ["Si", 0.1667, 0.8333, 0.3872], ["Si", 0.0, 0.0, 0.3872], ["Si", 0.1667, 0.3333, 0.3872], ["Si", 0.3333, 0.6667, 0.3872], ["Si", 0.3333, 0.1667, 0.3872], ["Si", 0.5, 0.5, 0.3872], ["Si", 0.6667, 0.8333, 0.3872], ["Si", 0.5, 1.0, 0.3872], ["Si", 0.6667, 0.3333, 0.3872], ["Si", 0.8333, 0.6667, 0.3872], ["Si", 0.8333, 0.1667, 0.3872], ["C", 0.1667, 0.6667, 0.3731], ["C", 0.3333, 0.0, 0.3731], ["C", 0.1667, 0.1667, 0.3731], ["C", 0.3333, 0.5, 0.3731], ["C", 0.5, 0.8333, 0.3731], ["C", 0.5, 0.3333, 0.3731], ["C", 0.6667, 0.6667, 0.3731], ["C", 0.8333, 0.0, 0.3731], ["C", 0.6667, 0.1667, 0.3731], ["C", 0.8333, 0.5, 0.3731], ["C", 0.0, 0.8333, 0.3731], ["C", 0.0, 0.3333, 0.3731], ["H", 0.1667, 0.6667, 0.3492], ["H", 0.3333, 0.0, 0.3492], ["H", 0.1667, 0.1667, 0.3492], ["H", 0.3333, 0.5, 0.3492], ["H", 0.5, 0.8333, 0.3492], ["H", 0.5, 0.3333, 0.3492], ["H", 0.6667, 0.6667, 0.3492], ["H", 0.8333, 0.0, 0.3492], ["H", 0.6667, 0.1667, 0.3492], ["H", 0.8333, 0.5, 0.3492], ["H", 0.0, 0.8333, 0.3492], ["H", 0.0, 0.3333, 0.3492], ["Si", 0.9985, 0.501, 0.0003], ["Si", 0.1605, 0.8304, 0.9995], ["Si", 0.9991, 0.0033, 0.0001], ["Si", 0.1626, 0.3338, 0.0005], ["Si", 0.3317, 0.6698, 0.0008], ["Si", 0.3273, 0.1681, 0.9998], ["Si", 0.4938, 0.5021, 0.9995], ["Si", 0.664, 0.8355, 0.0001], ["Si", 0.4995, 0.0039, 1.0], ["Si", 0.664, 0.3333, 0.0003], ["Si", 0.8276, 0.6667, 0.999], ["Si", 0.8322, 0.1708, 0.0006], ["C", 0.1645, 0.6672, 0.0144], ["C", 0.3298, 0.0006, 0.0126], ["C", 0.1636, 0.1686, 0.0147], ["C", 0.3293, 0.5013, 0.0139], ["C", 0.4976, 0.8363, 0.0143], ["C", 0.497, 0.3349, 0.0132], ["C", 0.6624, 0.6669, 0.0139], ["C", 0.8321, 0.0028, 0.0138], ["C", 0.6646, 0.1684, 0.0144], ["C", 0.8312, 0.5014, 0.0133], ["C", 0.9958, 0.8337, 0.0134], ["C", 0.9984, 0.3354, 0.0146], ["Si", 0.1663, 0.6665, 0.0563], ["Si", 0.3326, 0.9998, 0.0557], ["Si", 0.1659, 0.1668, 0.0564], ["Si", 0.3326, 0.5001, 0.0562], ["Si", 0.4996, 0.8339, 0.0563], ["Si", 0.4995, 0.3337, 0.0558], ["Si", 0.6659, 0.6665, 0.056], ["Si", 0.8332, 0.0004, 0.056], ["Si", 0.6663, 0.1668, 0.0564], ["Si", 0.833, 0.5004, 0.0559], ["Si", 0.9989, 0.8331, 0.0558], ["Si", 0.9999, 0.3337, 0.0565], ["C", 0.1667, 0.5, 0.0702], ["C", 0.3333, 0.8333, 0.0702], ["C", 0.1667, 1.0, 0.0702], ["C", 0.3333, 0.3333, 0.0702], ["C", 0.5, 0.6667, 0.0702], ["C", 0.5, 0.1667, 0.0702], ["C", 0.6667, 0.5, 0.0702], ["C", 0.8333, 0.8333, 0.0702], ["C", 0.6667, 1.0, 0.0702], ["C", 0.8333, 0.3333, 0.0702], ["C", 0.0, 0.6667, 0.0702], ["C", 0.0, 0.1667, 0.0702], ["Si", 0.1667, 0.5, 0.1125], ["Si", 0.3333, 0.8333, 0.1125], ["Si", 0.1667, 1.0, 0.1125], ["Si", 0.3333, 0.3333, 0.1125], ["Si", 0.5, 0.6667, 0.1125], ["Si", 0.5, 0.1667, 0.1125], ["Si", 0.6667, 0.5, 0.1125], ["Si", 0.8333, 0.8333, 0.1125], ["Si", 0.6667, 1.0, 0.1125], ["Si", 0.8333, 0.3333, 0.1125], ["Si", 0.0, 0.6667, 0.1125], ["Si", 0.0, 0.1667, 0.1125], ["C", 0.1667, 0.6667, 0.1266], ["C", 0.3333, 0.0, 0.1266], ["C", 0.1667, 0.1667, 0.1266], ["C", 0.3333, 0.5, 0.1266], ["C", 0.5, 0.8333, 0.1266], ["C", 0.5, 0.3333, 0.1266], ["C", 0.6667, 0.6667, 0.1266], ["C", 0.8333, 0.0, 0.1266], ["C", 0.6667, 0.1667, 0.1266], ["C", 0.8333, 0.5, 0.1266], ["C", 0.0, 0.8333, 0.1266], ["C", 0.0, 0.3333, 0.1266], ["Si", 0.1667, 0.6667, 0.1688], ["Si", 0.3333, 0.0, 0.1688], ["Si", 0.1667, 0.1667, 0.1688], ["Si", 0.3333, 0.5, 0.1688], ["Si", 0.5, 0.8333, 0.1688], ["Si", 0.5, 0.3333, 0.1688], ["Si", 0.6667, 0.6667, 0.1688], ["Si", 0.8333, 0.0, 0.1688], ["Si", 0.6667, 0.1667, 0.1688], ["Si", 0.8333, 0.5, 0.1688], ["Si", 0.0, 0.8333, 0.1688], ["Si", 0.0, 0.3333, 0.1688], ["C", 1.0, 0.5, 0.1827], ["C", 0.1667, 0.8333, 0.1827], ["C", 0.0, 0.0, 0.1827], ["C", 0.1667, 0.3333, 0.1827], ["C", 0.3333, 0.6667, 0.1827], ["C", 0.3333, 0.1667, 0.1827], ["C", 0.5, 0.5, 0.1827], ["C", 0.6667, 0.8333, 0.1827], ["C", 0.5, 1.0, 0.1827], ["C", 0.6667, 0.3333, 0.1827], ["C", 0.8333, 0.6667, 0.1827], ["C", 0.8333, 0.1667, 0.1827], ["Si", 1.0, 0.5, 0.225], ["Si", 0.1667, 0.8333, 0.225], ["Si", 0.0, 0.0, 0.225], ["Si", 0.1667, 0.3333, 0.225], ["Si", 0.3333, 0.6667, 0.225], ["Si", 0.3333, 0.1667, 0.225], ["Si", 0.5, 0.5, 0.225], ["Si", 0.6667, 0.8333, 0.225], ["Si", 0.5, 1.0, 0.225], ["Si", 0.6667, 0.3333, 0.225], ["Si", 0.8333, 0.6667, 0.225], ["Si", 0.8333, 0.1667, 0.225], ["C", 0.1667, 0.6667, 0.2391], ["C", 0.3333, 0.0, 0.2391], ["C", 0.1667, 0.1667, 0.2391], ["C", 0.3333, 0.5, 0.2391], ["C", 0.5, 0.8333, 0.2391], ["C", 0.5, 0.3333, 0.2391], ["C", 0.6667, 0.6667, 0.2391], ["C", 0.8333, 0.0, 0.2391], ["C", 0.6667, 0.1667, 0.2391], ["C", 0.8333, 0.5, 0.2391], ["C", 0.0, 0.8333, 0.2391], ["C", 0.0, 0.3333, 0.2391], ["H", 0.1667, 0.6667, 0.263], ["H", 0.3333, 0.0, 0.263], ["H", 0.1667, 0.1667, 0.263], ["H", 0.3333, 0.5, 0.263], ["H", 0.5, 0.8333, 0.263], ["H", 0.5, 0.3333, 0.263], ["H", 0.6667, 0.6667, 0.263], ["H", 0.8333, 0.0, 0.263], ["H", 0.6667, 0.1667, 0.263], ["H", 0.8333, 0.5, 0.263], ["H", 0.0, 0.8333, 0.263], ["H", 0.0, 0.3333, 0.263], ["Ti", 0.8656, 0.3341, 0.7407], ["Ti", 0.3486, 0.4798, 0.6775], ["Ti", 0.7071, 0.0558, 0.7754], ["O", 0.306, 0.1694, 0.9636], ["O", 0.0038, 0.0097, 0.9632], ["Ti", 0.1773, 0.6229, 0.7172], ["Ti", 0.9092, 0.242, 0.8292], ["O", 0.7785, 0.8642, 0.9019], ["Ti", 0.5069, 0.8129, 0.6718], ["O", 0.9855, 0.1685, 0.9163], ["O", 0.494, 0.6581, 0.6945], ["O", 0.4494, 0.5069, 0.8596], ["O", 0.2851, 0.9404, 0.8022], ["O", 0.7886, 0.4448, 0.7587], ["Ti", 0.6702, 0.8948, 0.8272], ["O", 0.0072, 0.4993, 0.9634], ["O", 0.6584, 0.1584, 0.7463], ["N", 0.6722, 0.8414, 0.6499], ["O", 0.8693, 0.3527, 0.6996], ["O", 0.1765, 0.4817, 0.6945], ["O", 0.5141, 0.0111, 0.9629], ["Ti", 0.8669, 0.7172, 0.8299], ["O", 0.6359, 0.0112, 0.9136], ["O", 0.7975, 0.0662, 0.8559], ["O", 0.3574, 0.8368, 0.6964], ["O", 0.8446, 0.8472, 0.6964], ["O", 0.347, 0.9415, 0.8638], ["O", 0.3196, 0.8419, 0.9167], ["O", 0.8237, 0.3021, 0.9146], ["O", 0.3771, 0.3626, 0.6978], ["O", 0.1697, 0.0261, 0.9126], ["Ti", 0.1867, 0.9774, 0.7423], ["Ti", 0.8628, 0.5111, 0.6774], ["O", 0.9827, 0.9864, 0.6493], ["Ti", 0.5221, 0.0038, 0.7224], ["N", 0.8434, 0.022, 0.8012], ["Ti", 0.1689, 0.159, 0.9372], ["Ti", 0.0176, 0.1352, 0.7807], ["O", 0.7905, 0.2817, 0.8054], ["Ti", 0.4343, 0.3539, 0.8849], ["O", 0.7485, 0.5414, 0.7039], ["Ti", 0.339, 0.0446, 0.8967], ["O", 0.6821, 0.3593, 0.6512], ["O", 0.1725, 0.3444, 0.6488], ["Mg", 0.6794, 0.6624, 0.6784], ["N", 0.5105, 0.2054, 0.9106], ["Mg", 0.5046, 0.304, 0.677], ["O", 0.7298, 0.7525, 0.8471], ["O", 0.5527, 0.3502, 0.8022], ["O", 0.8477, 0.5365, 0.8391], ["Mg", 0.2303, 0.0271, 0.8339], ["O", 0.3394, 0.6778, 0.9634], ["O", 0.3345, 0.1763, 0.866], ["Mg", 0.374, 0.6091, 0.8335], ["Mg", 0.6464, 0.49, 0.9427], ["Mg", 0.0122, 0.5518, 0.8687], ["N", 0.0576, 0.4942, 0.7482], ["Ti", 0.1969, 0.5024, 0.7755], ["O", 0.4746, 0.9654, 0.6475], ["Ti", 0.9778, 0.3306, 0.9365], ["O", 0.6595, 0.3298, 0.9632], ["O", 0.0201, 0.6509, 0.9067], ["N", 0.661, 0.8397, 0.962], ["O", 0.036, 0.6481, 0.6947], ["O", 0.0351, 0.8601, 0.8373], ["Mg", 0.8411, 0.8406, 0.9427], ["Ti", 0.5203, 0.8427, 0.9412], ["Ti", 0.3655, 0.7899, 0.8793], ["O", 0.2104, 0.175, 0.8041], ["O", 0.6478, 0.9719, 0.6969], ["Ti", 0.597, 0.6711, 0.8821], ["O", 0.5493, 0.7154, 0.8005], ["Ti", 0.7453, 0.4329, 0.8018], ["O", 0.1548, 0.4985, 0.9209], ["O", 0.1581, 0.3312, 0.9633], ["O", 0.3292, 0.646, 0.7451], ["Ti", 0.3313, 0.9807, 0.6738], ["O", 0.9732, 0.1655, 0.6963], ["N", 0.3058, 0.3402, 0.9135], ["O", 0.6688, 0.6706, 0.7464], ["O", 0.6198, 0.5289, 0.9009], ["O", 0.4819, 0.5015, 0.9626], ["N", 0.5712, 0.9746, 0.807], ["O", 0.5774, 0.8857, 0.7536], ["O", 0.8109, 0.6617, 0.9624], ["Ti", 0.8114, 0.0453, 0.8967], ["O", 0.3448, 0.921, 0.7484], ["Ti", 0.8323, 0.9858, 0.6776], ["O", 0.1716, 0.8523, 0.6482], ["Ti", 0.1378, 0.6757, 0.9352], ["O", 0.4838, 0.1214, 0.6981], ["O", 0.0111, 0.7724, 0.7458], ["Ti", 0.6392, 0.1837, 0.9337], ["O", 0.2672, 0.6565, 0.801], ["O", 0.0552, 0.0326, 0.7543], ["O", 0.5056, 0.4968, 0.6494], ["O", 0.3556, 0.4557, 0.7739], ["O", 0.3389, 0.1697, 0.7524], ["Mg", 0.0113, 0.8416, 0.6754], ["Ti", 0.3709, 0.2881, 0.7829], ["O", 0.0759, 0.3281, 0.8007], ["Ti", 0.0036, 0.3115, 0.6738], ["O", 0.8373, 0.194, 0.9643], ["Ti", 0.3324, 0.5092, 0.9338], ["O", 0.9764, 0.3615, 0.8573], ["O", 0.5217, 0.7941, 0.8575], ["O", 0.811, 0.6385, 0.7911], ["O", 0.3565, 0.1505, 0.6493], ["O", 0.8484, 0.6626, 0.6502], ["O", 0.2291, 0.6369, 0.8617], ["O", 0.186, 0.9695, 0.7017], ["N", 0.4619, 0.6827, 0.911], ["O", 0.1426, 0.805, 0.9636], ["Ti", 0.3758, 0.8647, 0.7873], ["O", 0.3541, 0.6617, 0.6477], ["Ti", 0.8256, 0.6382, 0.747], ["Ti", 0.5182, 0.6798, 0.7611], ["O", 0.9061, 0.1922, 0.7556], ["O", 0.9827, 0.4708, 0.648], ["O", 0.8575, 0.1673, 0.6481]]}, "definitions": "The barrier for holes is the channel's valence edge less the insulator's, and that for electrons is the insulator's conduction edge less the channel's. By our own rule, the glass's valence edge passes over one filled level for every 20 anions, which in oxides usually puts it 0.2 to 0.7 eV under the highest, and with nitrogen can put it further. Its conduction edge passes over up to as many empty levels that are spread over fewer than ten atoms.", "run_times": ["r²SCAN and HSE06 on the channel's crystal (8 atoms): 8 s on 16 vCPUs (Intel Xeon).", "melt, quench and vibrations of the glass with PET-MAD, 6 runs (109 atoms): 1,900 to 3,151 s each on 4 vCPUs (AMD EPYC).", "r²SCAN relaxation of the glass in the DFT code, 6 runs (109 atoms): 133 to 521 s each on 16 vCPUs (AMD EPYC, Intel Xeon).", "levels of the glass in the DFT code, once with HSE06 and twice with dielectric-dependent PBE0, 6 runs (109 atoms): 459 to 839 s each on 16 vCPUs (AMD EPYC, Intel Xeon).", "melt and quench of the insulator on the channel with PET-MAD, 10 runs (288 atoms): 642 to 1,975 s each on 16 vCPUs (AMD EPYC, Intel Xeon).", "r²SCAN relaxation of the stack in the DFT code, 10 runs (384 atoms): 192 to 685 s each on 16 vCPUs (AMD EPYC, Intel Xeon)."]}